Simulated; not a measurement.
{"material": "amorphous Al₅₅La₂₃Mg₂₂ oxynitride with 7% N", "nominal_atomic_percent": {"Al": 23.47, "La": 9.82, "Mg": 9.39, "N": 4.01, "O": 53.31}, "how_its_cells_were_made": "The learned potential PET-MAD-S 1.6 cooled 6 melts of about 102 atoms (starting temperature 3500 to 4000 K) at 77 to 87 K/ps, with its pressure corrected to DFT's, to 45% of their starting temperature, and then to 300 K in a few ps. VASP, in r²SCAN+rVV10 without spin, then relaxed each glass's atoms and volume at 0 K. Springs kept the hot anions from pairing. So fast a quench leaves more disorder than a real glass has, and the composition may really crystallise or unmix.", "cell": "Number 5 of 6. One cell's values scatter about the glass's.", "atoms_in_the_cell": {"Al": 24, "La": 10, "Mg": 10, "N": 4, "O": 55}, "structure": {"method": "A learned potential's quench, last relaxed in r²SCAN+rVV10 by our DFT code.", "cubic_cell_side_angstrom": 10.981, "positions_angstrom": {"Al": [[5.25, 3.18, 9.67], [0.97, 5.43, 2.63], [1.91, 10.09, 4.02], [8.13, 10.34, 7.77], [0.2, 6.13, 10.48], [5.58, 9.73, 5.7], [8.25, 8.63, 4.22], [0.15, 3.28, 9.38], [2.43, 8.08, 9.77], [2.26, 9.73, 7.03], [1.13, 6.97, 7.65], [4.25, 0.82, 4.34], [10.23, 3.69, 4.58], [5.94, 6.74, 5.3], [5.08, 2.29, 6.84], [9.88, 5.06, 7.39], [6.05, 7.56, 0.11], [4.12, 7.41, 7.52], [10.53, 6.67, 4.88], [6.63, 3.16, 2.18], [7.16, 3.67, 5.12], [10.75, 0.92, 0.34], [10.47, 9.17, 6.74], [2.48, 10.37, 0.82]], "La": [[8.18, 2.3, 8.44], [7.78, 10.79, 0.75], [1.46, 1.98, 2.74], [5.12, 10.31, 8.96], [3.42, 5.09, 0.29], [4.95, 8.38, 2.7], [10.68, 8.61, 1.82], [4.27, 4.25, 3.88], [1.49, 1.74, 6.77], [9.5, 0.54, 4.53]], "Mg": [[6.43, 5.4, 8.34], [10.82, 9.18, 9.66], [2.73, 1.48, 9.9], [7.81, 5.95, 2.96], [2.58, 7.1, 5.11], [8.67, 7.18, 9.03], [9.75, 3.59, 1.33], [4.58, 1.45, 1.17], [6.98, 5.16, 0.38], [3.09, 4.51, 7.77]], "N": [[2.69, 6.34, 6.98], [1.55, 0.97, 0.62], [6.54, 8.32, 4.7], [1.38, 8.66, 8.31]], "O": [[2.8, 0.22, 8.06], [2.75, 9.72, 2.47], [4.44, 7.08, 0.72], [4.15, 9.1, 6.76], [5.39, 4.35, 1.7], [9.25, 7.15, 3.76], [5.14, 0.84, 5.88], [2.39, 4.41, 2.45], [1.92, 6.41, 9.99], [9.36, 9.09, 8.18], [0.28, 2.32, 4.83], [1.64, 9.02, 0.06], [10.91, 7.49, 6.35], [5.27, 1.84, 8.54], [4.1, 8.07, 9.19], [6.62, 9.8, 7.14], [4.02, 2.74, 10.82], [6.2, 2.89, 3.88], [4.35, 6.62, 4.32], [10.27, 5.09, 5.63], [4.58, 4.68, 9.02], [9.26, 9.36, 5.45], [8.01, 4.25, 1.85], [8.69, 2.98, 4.78], [6.91, 6.63, 9.89], [8.76, 0.72, 6.85], [8.53, 9.73, 2.84], [6.93, 6.94, 1.58], [8.33, 5.61, 7.81], [10.08, 10.26, 0.18], [6.84, 5.35, 4.63], [6.89, 3.74, 9.94], [4.97, 10.26, 4.03], [10.28, 3.4, 7.81], [0.34, 10.47, 3.35], [10.75, 4.38, 10.72], [10.69, 4.25, 2.98], [10.25, 1.83, 9.9], [0.55, 10.58, 6.56], [3.62, 3.17, 6.32], [2.11, 8.95, 5.29], [7.59, 0.13, 9.3], [6.51, 3.36, 6.71], [1.84, 3.09, 8.88], [6.19, 9.29, 0.16], [5.57, 6.59, 7.0], [2.52, 0.63, 4.72], [3.9, 1.9, 2.97], [3.94, 10.94, 0.01], [6.52, 1.64, 1.35], [10.03, 7.5, 10.46], [1.05, 6.55, 3.97], [0.58, 6.41, 1.29], [10.95, 5.92, 8.49], [9.98, 1.7, 1.74]]}}, "density": {"method": "The volume that VASP's r²SCAN+rVV10 gave after the learned potential's quench.", "known_error": "It was 4% from the measured density (root mean square) in 45 oxide glasses and dense films.", "g_per_cm3": 4.03}, "thermal_conductivity": {"method": "Calculated by the harmonic theory of Allen and Feldman, in r²SCAN+rVV10 without spin, by our plane-wave PAW DFT code. That relaxed the cell's atoms again at its volume, to 0.003 eV/Å, and found its force constants by perturbation theory, at 500 eV and Γ. They were interpolated to 4×4×4 wavevectors, with the long-ranged forces of the Born charges. A mode's diffusivity sums its couplings to the others by the heat flux, and we gave that sum's delta function a Gaussian's standard deviation of 1.2 meV, which is four spacings of the lower half of the modes. The modes have Bose–Einstein statistics, and the structure is frozen at every temperature. Anharmonicity, the long free paths of sound waves, any electrons' heat and a film's interfaces are left out.", "known_error": "It usually reads low, and it failed its check on films. For about 55 bulk oxide glasses at room temperature, it gave a median 0.8 of the measured value, and 0.65 to 1.1 for eight in ten. About a quarter of those were measured as diffusivities, which we multiplied by our own heat capacities. For 19 oxide and nitride films the median was 0.8 too, but that range was 0.5 to 1.6, and it predicted the changes between one laboratory's films no better than assuming none. In–Zn and In–Ga–Zn oxides read 0.45 to 0.75, and no oxide of Hf or Zr could be checked. Other temperatures are nearly unchecked, and the cold values can be much lower still, as Si₃N₄'s was at 100 K.", "at_300_k_w_per_m_k": 0.967, "along_x_y_and_z_at_300_k_w_per_m_k": [0.934, 0.944, 1.02], "by_temperature_w_per_m_k": {"100 K": 0.427, "150 K": 0.634, "200 K": 0.784, "250 K": 0.891, "300 K": 0.967, "400 K": 1.06, "500 K": 1.12, "600 K": 1.15}}, "dielectric_response": {"method": "Perturbation theory in r²SCAN+rVV10 by our DFT code, on a shifted 2×2×2 mesh, with the ions' part from the harmonic modes at Γ. One soft mode can dominate that part in a cell.", "known_error": "These weren't themselves checked against measurements. In 356 oxide cells both constants were a median 2% above those of a method in VASP, whose static constant erred by about 25% against measured oxides. That one was 1.6 to 1.8 times too high for five of nine films with much La or Zr, and only 0.4 to 0.6 of the four highest measured constants, those of Nb₂O₅, SrTa₂O₆, LaLuO₃ and a bismuth borate.", "electronic_dielectric_constant": 3.28, "static_dielectric_constant": 13.0, "mean_born_charges_e": {"Al": 2.59, "La": 3.94, "Mg": 2.0, "N": -2.28, "O": -2.04}}, "run_times": ["r²SCAN+rVV10 relaxation, perturbation theory with a field and Allen–Feldman sums in our DFT code (103 atoms): 469 s on 16 vCPUs (AMD EPYC)."]}